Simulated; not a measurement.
{"formula": "Ba2Zn3Ga4Sn", "space_group": "P-4m2", "property": "orbital make-up of the electronic states", "method": {"name": "r²SCAN, with Löwdin's projections of the states", "program": "our DFT code", "known_error": "In our tests on 61 crystals, our DFT code and VASP agreed within 0.05 eV on a centre and 1 point on a share nine times in ten, but another choice of orbitals often changes a share by 10 to 60% of itself, and typically moves a centre by 0.1 eV, or by 0.3 for an early metal's d and 0.7 for a metal's p."}, "notes": ["Our DFT code projects the states on free atoms' orbitals, made orthogonal by Löwdin's method, and our own script averages over energy, so counts and shares are approximate.", "A shell's centre is the mean energy of the middle 80% of its filled states, over all its element's atoms, and its marks are the means around their 10% and 90% points. Its count includes its share of the bonds, so a formally empty shell has one too.", "In our tests against measurement (in arXiv:1505.05245 and arXiv:2007.11150), r²SCAN put the d states of Zn and Cd 1.6 to 3.2 eV too high.", "Energies are from the Fermi level, and states are counted down to −17 eV. A shell may have gaps between its marks, so its centre is a mean and needn't be a level. Weight in a distant band can pull a mark far out, and the centre too.", "Densities of states are of both spins, and are converged to about 5%, except beside narrow peaks and in dips. Those at the Fermi level are averaged over about 0.1 eV, so beside a steep edge they take in its tail.", "The rest of the states lies in shells that aren't named, such as most elements' outer s, or in no orbital, as between the atoms. Most metals' empty p shells aren't projected on, so their neighbours' counts and shares take in part of that weight.", "The empty d shell of Ba is projected on for the shares, and not for the counts.", "The d shell of Ba is wide enough to take in part of the neighbours' states, so its weight at the Fermi level can be too high.", "These states are calculated without spin–orbit coupling, which would split Ba 5p and Sn 5p."], "values": {"filled_shells": {"Ba 5p": {"electrons_per_atom": 5.9, "centre_eV": -13.51, "lower_mark_eV": -13.7, "upper_mark_eV": -12.5}, "Zn 3d": {"electrons_per_atom": 10.0, "centre_eV": -7.38, "lower_mark_eV": -7.7, "upper_mark_eV": -7.1}, "Ga 4s": {"electrons_per_atom": 1.5, "centre_eV": -5.98, "lower_mark_eV": -8.9, "upper_mark_eV": -2.2}, "Ga 4p": {"electrons_per_atom": 2.8, "centre_eV": -2.5, "lower_mark_eV": -7.7, "upper_mark_eV": -0.5}, "Sn 5s": {"electrons_per_atom": 1.3, "centre_eV": -7.66, "lower_mark_eV": -9.9, "upper_mark_eV": -3.3}, "Sn 5p": {"electrons_per_atom": 2.9, "centre_eV": -3.43, "lower_mark_eV": -7.8, "upper_mark_eV": -0.9}}, "states_at_the_fermi_level_per_eV_per_atom": 0.38, "mean_states_per_eV_per_atom_in_ranges_from_the_fermi_level": {"−1.5 to 0 eV": 0.46, "−0.3 to 0 eV": 0.37, "0 to 0.3 eV": 0.36, "0 to 1.5 eV": 0.28}, "shares_at_the_fermi_level_percent": {"Ga 4p": 51, "Ba 5d": 24, "Sn 5p": 6, "Ga 4s": 4, "Sn 5s": 1, "Zn 3d": 1, "the rest": 13}, "states_at_the_fermi_level_per_eV_per_atom_of_its_element": {"Ba 5d": 0.46, "Zn 3d": 0.013, "Ga 4s": 0.042, "Ga 4p": 0.48, "Sn 5s": 0.048, "Sn 5p": 0.23}}, "structure": {"cell": {"a": 4.53, "c": 11.158}, "sites": [["Ba", "2g", 0, 0.5, 0.257], ["Zn", "1a", 0, 0, 0], ["Zn", "2g", 0, 0.5, 0.6222], ["Ga", "1c", 0.5, 0.5, 0.5], ["Ga", "1d", 0, 0, 0.5], ["Ga", "2g", 0, 0.5, 0.8563], ["Sn", "1b", 0.5, 0.5, 0]], "relaxed_in": "r²SCAN", "starting_structure": "a calculated one from the Alexandria database"}, "ground_state": {"method": "r²SCAN", "program": "our DFT code", "energy_above_hull_meV_per_atom": 64, "magnetic_order": "none"}, "notes_on_the_results": {"notes": ["Within 1.5 eV of the Fermi level the density of states, per eV and atom and averaged over about 0.1 eV, is highest (0.60) at −0.85 eV. It stays above half of that from −2.38 to +0.28 eV, which reaches beyond those 1.5 eV. Within 1.5 eV of the Fermi level it is lowest (0.19) at +0.65 eV."]}, "run_times": {"this_property": ["Our DFT code, r²SCAN single point with density of states, 2 runs (10 atoms, 256 k-points, 1,350-point k-mesh for the density of states): 38 to 47 s each on 16 vCPUs (AMD EPYC).", "Of these, the runs added for the analysis of the shells (methods run: r²SCAN) used 13 vCPU-minutes.", "Of these, the runs added for the analysis of the Fermi level (methods run: r²SCAN) used 10 vCPU-minutes.", "A calculation may also rest on runs that weren't added for it."]}}